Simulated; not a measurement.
{"formula": "Y2ZnGa5", "space_group": "I4mm", "property": "Bader charges", "method": {"name": "r²SCAN, with Bader's analysis of the density", "program": "our DFT code", "known_error": "In our tests on over 100 crystals, our DFT code's and VASP's mean charges of an element differed by 0.01 e in the median, and by about 0.3 e at most, in perchlorates, where our DFT code's match a calculation with all the electrons."}, "notes": ["A Bader charge is not an oxidation state: in a salt it's usually smaller, and in an alloy it also counts how the atoms share the space.", "Our own script averages the atoms' charges, and gives any maximum of the density on a bond between two like atoms of a non-metal or metalloid to those atoms.", "Electrons between the atoms, as in an electride, count as an atom's unless the density has a maximum there."], "structure": {"cell": {"a": 5.96, "c": 8.538}, "sites": [["Y", "4b", 0, 0.5, 0], ["Zn", "2a", 0, 0, 0.0546], ["Ga", "2a", 0, 0, 0.4689], ["Ga", "8c", 0.2348, 0.2348, 0.7495]], "relaxed_in": "r²SCAN", "starting_structure": "a calculated one from the Alexandria database"}, "values": {"mean_charges_e": {"Y": 1.49, "Zn": -0.36, "Ga": -0.52}, "mean_basin_volumes_Å3": {"Y": 15.3, "Zn": 18.5, "Ga": 20.5}}, "ground_state": {"method": "r²SCAN", "program": "our DFT code", "energy_above_hull_meV_per_atom": 89, "magnetic_order": "none"}, "run_times": {"this_property": ["Our DFT code, r²SCAN single point with Bader charges (8 atoms, 600 k-points): 25 s on 4 vCPUs (AMD EPYC)."]}}